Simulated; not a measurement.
{"material": "Ti₂AlC on ZnO(000-1)", "family": "contacts to zinc oxide and gallium oxide", "design": {"semiconductor": "ZnO", "face": "(000-1)", "contact": "Ti2AlC"}, "name": "Ti₂AlC on ZnO(000-1)", "semiconductor": "ZnO", "semiconductor_face": "(000-1)", "contact": "Ti2AlC", "contact_structure": "MAX phase", "contact_space_group": "P6_3/mmc", "spin": "none, so any magnetic order is left out", "terminating_element": null, "segregated_element": null, "method": "Periodic cells of alternating semiconductor and contact, each with two interfaces and its own orientation of the contact, which takes the strain. The learned potential PET-MAD chose each cell's endings and arrangement. Our DFT code then relaxed all but the semiconductor's middle in r²SCAN (PAW, 480 eV). A barrier joins r²SCAN's Fermi level to the bulk's HSE06 band edges through the electrostatic potential in that middle, with spin–orbit coupling in the valence edge. It is the named face's, and the interface energy is the mean of that face's and the opposite one's. The interface energy is against the bulk semiconductor and the strained contact, whose strain energy is the learned potential's, at the chemical potentials given, which are in the middle of any range that is left free, and against the pure element for any added atoms. That with no reservoir has each cell at the potentials that favour it least, of those that the two crystals allow. A relaxation has settled once its forces are under 0.12 eV/Å and the next step promises under 0.03 eV, or once they are under 0.35 eV/Å and two steps have gained under 0.03 eV.", "check_against_measurements": {"summary": "This method failed its comparison with measurements on such contacts. Against published electron barriers of 28 contacts on ZnO and β-Ga₂O₃, it was 0.57 eV off (root mean square), and 0.28 eV too low on average. The difference between two contacts was 0.75 eV off, which is worse than the 0.25 eV of predicting none, as it makes barriers vary with the metal far more than measured ones do. Compounds and interface energies are unchecked. That comparison came before the search was made to favour stoichiometric faces, and a rerun of most of its cases was still worse than predicting none. The calculated gaps of ZnO and β-Ga₂O₃ are only 2.50 and 4.19 eV, against a measured 3.35 (as quoted in Allen's thesis, University of Canterbury, 2008) and 4.88 (as quoted by Mock et al., Physical Review B 96, 245205, 2017), so hole barriers are probably too low. So these values are this method's, and aren't known to be a real contact's.", "properties": {}}, "notes": ["on this polar face the barrier is rough, as the potential's slope in the semiconductor's middle is followed in a straight line to the face", "every interface is clean and at 0 K; the search lets the outer 3 to 4 Å of each crystal mix, which for a reactive metal can take up most or all of the contact, as that may be only 11 Å thick", "the search is short and can miss the lowest arrangement, and the barriers have no image lowering or band bending", "the k-mesh is shifted to leave out the zone's centre, so states at a band's very edge aren't sampled; a negative barrier means that the Fermi level lies in the band, and its size is rough", "VASP supplied the band edges' small steps from the k-mesh to the true extrema, and the spin–orbit shift", "in choosing the cells, any more or less O than a stoichiometric face has was priced at whichever end of the semiconductor's range of chemical potentials favours it least", "the search could add or remove outer atoms, so the element that meets the contact needn't be the one that usually ends this face"], "caution": "Some of these results are doubtful; see the notes after them.", "electron_barrier_eV": -1.08, "hole_barrier_eV": 3.58, "hse06_band_gap_eV": 2.5, "interface_energy_J_per_m2": -3.48, "interface_energy_with_no_reservoir_J_per_m2": -1.07, "values_are": "means over the cells", "cells_without_a_result": 0, "barrier_standard_error_eV": 0.27, "barrier_standard_error_is": "from the 0.27 eV by which such a contact's cells usually scatter", "chemical_potentials_against_the_elements_eV": {"Zn": -1.64, "O": -1.64, "Ti": -0.55, "Al": -1.1, "C": -1.1}, "cells": [{"contact_face": "(0001)", "contact_strains_percent": [6.0, 6.0], "area_angstrom2": 27.3, "formula": "C9Al7O27Ti19Zn24", "electron_barrier_eV": -1.08, "hole_barrier_eV": 3.58, "interface_energy_J_per_m2": -3.48, "rough_electron_barrier_at_the_opposite_face_eV": 0.87, "depth_of_the_deepest_atom_whose_bonding_differs_from_the_bulks_angstrom": 5.1, "k_mesh": [6, 6, 1], "largest_force_eV_per_angstrom": 0.271, "relaxation_settled": true, "thickest_mixed_layer_angstrom": 1.7, "contact_atoms": 35, "contact_atoms_over_3.6_angstrom_from_the_semiconductors": 19, "structure_from_the_learned_potential": {"lattice_angstrom": [[4.858, 2.805, 0.0], [-4.858, 2.805, 0.0], [-1.736, 1.761, 41.355]], "species": ["Ti", "Ti", "Ti", "C", "C", "C", "Ti", "Ti", "Ti", "O", "O", "O", "Al", "Ti", "O", "O", "O", "Zn", "Zn", "Zn", "Zn", "Zn", "Zn", "O", "O", "O", "Zn", "Zn", "Zn", "O", "O", "O", "Zn", "Zn", "Zn", "O", "O", "O", "Zn", "Zn", "Zn", "O", "O", "O", "Zn", "Zn", "Zn", "O", "O", "O", "Zn", "Zn", "Zn", "O", "O", "O", "Zn", "Zn", "Zn", "O", "O", "O", "Ti", "Ti", "Ti", "C", "C", "C", "Ti", "Ti", "Ti", "Al", "Al", "Al", "Ti", "Ti", "Ti", "C", "C", "C", "Ti", "Ti", "Ti", "Al", "Al", "Al"], "cartesian_positions_angstrom": [[-1.52, 1.94, -15.353], [1.734, 1.952, -15.35], [-4.732, 1.97, -15.366], [0.099, 2.887, -14.298], [-1.499, 0.07, -14.261], [-3.121, 2.906, -14.238], [-3.172, 0.998, -13.099], [0.13, 1.065, -13.088], [-1.435, 3.825, -13.159], [-1.473, 1.734, -11.897], [1.407, 2.368, -11.728], [0.074, 4.639, -11.924], [0.323, 3.459, -10.499], [-1.441, 0.735, -10.263], [-3.06, 1.139, -9.534], [-0.279, 1.966, -9.544], [-0.927, -0.98, -9.628], [-1.523, 3.884, -7.906], [1.324, 4.803, -7.728], [-4.216, 4.605, -7.732], [-1.615, 2.82, -5.609], [0.02, -0.007, -5.609], [1.596, 2.817, -5.63], [1.627, 0.949, -4.892], [-1.617, 0.932, -4.978], [-0.008, 3.749, -4.88], [1.619, 0.935, -2.929], [-1.619, 0.935, -2.929], [0.0, 3.74, -2.929], [-1.619, 2.805, -2.296], [0.0, 0.0, -2.296], [1.619, 2.805, -2.296], [-1.619, 2.805, -0.316], [0.0, 0.0, -0.316], [1.619, 2.805, -0.316], [1.619, 0.935, 0.316], [-1.619, 0.935, 0.316], [0.0, 3.74, 0.316], [1.619, 0.935, 2.296], [-1.619, 0.935, 2.296], [0.0, 3.74, 2.296], [-1.619, 2.805, 2.929], [0.0, 0.0, 2.929], [1.619, 2.805, 2.929], [-1.621, 2.8, 4.882], [-0.001, -0.005, 4.883], [1.618, 2.8, 4.883], [1.619, 0.931, 5.556], [-1.62, 0.931, 5.556], [-0.001, 3.735, 5.557], [-3.241, 3.73, 7.498], [3.237, 3.73, 7.498], [-0.002, 3.73, 7.498], [1.618, 2.796, 8.189], [-0.002, 5.601, 8.19], [-1.621, 2.796, 8.189], [1.618, 2.788, 10.112], [-1.62, 2.788, 10.112], [-0.001, 5.593, 10.112], [-0.0, 3.724, 10.808], [-3.239, 3.723, 10.808], [3.238, 3.723, 10.808], [0.0, 3.721, 12.769], [3.239, 3.721, 12.769], [-3.239, 3.721, 12.769], [1.62, 4.656, 13.752], [-1.618, 4.656, 13.752], [0.001, 1.851, 13.752], [-1.619, 2.786, 14.927], [1.62, 2.786, 14.927], [0.0, 5.59, 14.927], [-3.241, 3.721, 17.134], [3.237, 3.721, 17.134], [-0.002, 3.721, 17.134], [-1.623, 2.783, 19.349], [-0.004, 5.588, 19.349], [1.616, 2.784, 19.349], [-1.624, 4.654, 20.459], [-0.005, 1.849, 20.459], [1.616, 4.653, 20.459], [-3.243, 3.717, 21.565], [3.234, 3.717, 21.568], [-0.004, 3.717, 21.566], [-1.624, 2.79, 23.786], [0.0, 5.586, 23.785], [1.608, 2.78, 23.786]]}, "structure_relaxed_in_r2scan": {"lattice_angstrom": [[4.858, 2.805, 0.0], [-4.858, 2.805, 0.0], [-1.766, 1.997, 41.423]], "species": ["Ti", "Ti", "Ti", "C", "C", "C", "Ti", "Ti", "Ti", "O", "O", "O", "Al", "Ti", "O", "O", "O", "Zn", "Zn", "Zn", "Zn", "Zn", "Zn", "O", "O", "O", "Zn", "Zn", "Zn", "O", "O", "O", "Zn", "Zn", "Zn", "O", "O", "O", "Zn", "Zn", "Zn", "O", "O", "O", "Zn", "Zn", "Zn", "O", "O", "O", "Zn", "Zn", "Zn", "O", "O", "O", "Zn", "Zn", "Zn", "O", "O", "O", "Ti", "Ti", "Ti", "C", "C", "C", "Ti", "Ti", "Ti", "Al", "Al", "Al", "Ti", "Ti", "Ti", "C", "C", "C", "Ti", "Ti", "Ti", "Al", "Al", "Al"], "cartesian_positions_angstrom": [[-1.489, 1.73, -15.402], [1.764, 1.729, -15.286], [-4.698, 1.728, -15.401], [0.165, 2.655, -14.254], [-1.493, -0.149, -14.252], [-3.095, 2.678, -14.227], [-3.098, 0.904, -13.067], [-0.012, 0.701, -13.156], [-1.309, 3.512, -13.154], [-1.352, 1.741, -11.997], [1.734, 2.796, -11.307], [0.009, 4.542, -11.957], [0.314, 3.71, -10.336], [-1.645, 0.879, -10.269], [-3.128, 1.523, -9.365], [-0.378, 2.203, -9.591], [-0.947, -0.676, -9.548], [-1.514, 4.417, -7.695], [1.487, 5.258, -7.654], [-4.523, 4.878, -7.737], [-1.613, 2.818, -5.627], [0.003, -0.003, -5.636], [1.614, 2.782, -5.628], [1.621, 0.93, -4.863], [-1.624, 0.935, -4.939], [0.007, 3.735, -4.882], [1.619, 0.935, -2.929], [-1.619, 0.935, -2.929], [0.0, 3.74, -2.929], [-1.619, 2.805, -2.296], [0.0, 0.0, -2.296], [1.619, 2.805, -2.296], [-1.619, 2.805, -0.316], [0.0, 0.0, -0.316], [1.619, 2.805, -0.316], [1.619, 0.935, 0.316], [-1.619, 0.935, 0.316], [0.0, 3.74, 0.316], [1.619, 0.935, 2.296], [-1.619, 0.935, 2.296], [0.0, 3.74, 2.296], [-1.619, 2.805, 2.929], [0.0, 0.0, 2.929], [1.619, 2.805, 2.929], [-1.62, 2.801, 4.892], [-0.0, -0.004, 4.892], [1.619, 2.801, 4.892], [1.619, 0.931, 5.556], [-1.62, 0.931, 5.556], [-0.0, 3.736, 5.556], [-3.239, 3.73, 7.506], [3.238, 3.73, 7.506], [-0.001, 3.73, 7.506], [1.619, 2.795, 8.201], [-0.001, 5.6, 8.201], [-1.62, 2.795, 8.201], [1.618, 2.794, 10.128], [-1.62, 2.794, 10.128], [-0.001, 5.599, 10.128], [-0.001, 3.729, 10.843], [-3.24, 3.729, 10.844], [3.238, 3.729, 10.844], [-0.001, 3.728, 12.814], [3.238, 3.728, 12.814], [-3.24, 3.728, 12.814], [1.618, 4.663, 13.805], [-1.621, 4.663, 13.804], [-0.001, 1.858, 13.804], [-1.62, 2.793, 14.956], [1.618, 2.793, 14.956], [-0.001, 5.598, 14.956], [-3.24, 3.72, 17.175], [3.238, 3.72, 17.175], [-0.001, 3.72, 17.175], [-1.622, 2.79, 19.405], [-0.001, 5.597, 19.405], [1.62, 2.789, 19.405], [-1.623, 4.658, 20.511], [-0.001, 1.849, 20.511], [1.62, 4.658, 20.511], [-3.24, 3.72, 21.617], [3.237, 3.72, 21.617], [-0.001, 3.721, 21.602], [-1.586, 2.807, 23.851], [-0.001, 5.569, 23.848], [1.583, 2.807, 23.85]]}}], "notes_on_the_results": {"notes": ["in cell 1 the two interfaces together hold much more O than the semiconductor's formula gives, as the search could add and remove atoms; a real contact with less O to draw on could have another barrier", "at electron barriers under 0.37 eV the Fermi level is inside r²SCAN's own conduction band, whose electrons may hold the barrier up", "in its cell the two crystals have mixed, so the interface isn't abrupt: the barrier there is that of the mixed layer found, and not of the contact's own crystal and face, and the interface energy includes the heat of that reaction, as far as this thin cell and short search let it go", "the search could add or remove atoms at the chemical potentials given, as if from a reservoir, and the interface energy includes what that gained; had the two crystals been their only source, with pure elements left over, the same cells would give −1.07 J/m², or less if those elements reacted in turn"]}, "run_times": ["structure search with the learned potential PET-MAD, 3 runs (86 to 242 atoms): 437 to 1,146 s each on 16 vCPUs (AMD EPYC).", "r²SCAN relaxation in our DFT code (86 atoms): 245 s on 16 vCPUs (AMD EPYC).", "r²SCAN single point in our DFT code (86 atoms): 175 s on 16 vCPUs (AMD EPYC)."]}